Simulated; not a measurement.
{"layers_of": "SiCl", "formula": "SiCl", "series": "Only the coverage changes.", "face": "NiSi(111)", "about": "Part of a network of reactions for the thermal atomic layer deposition of NiSi on itself. The slab was cut from the crystal at rev-vdW-DF2's lattice (a = 5.156, b = 3.364, c = 5.600 Å), and is 8.2 Å thick, with its lowest 57% of atoms held and Ni and Si outermost. In rev-vdW-DF2 it had the lowest surface energy, by only 1 to 3%, of 39 endings of 9 low-index faces that aren't polar, each in its smallest cell, at chemical potentials midway between those of the film's equilibria with its two neighbouring solids. In rev-vdW-DF2's tests of this slab with Cl, CO and an adatom, a finer k-mesh than the energies' moved an energy of adsorption by up to 0.01 eV (0.8%), a wider cell (where the site was the same) by 0.009 eV (0.7%), and more held layers by 0.03 eV (2.3%), where the percentages are of those energies' mean size.", "method": "Plane-wave PAW DFT in our DFT code. rev-vdW-DF2 made the structures and vibrations, from starts that learned potentials proposed, and r²SCAN+rVV10, optB88-vdW and RPBE are single points on those structures. optB88-vdW is close kin to rev-vdW-DF2, so their agreement shows little. RPBE has no dispersion, so it binds large fragments too weakly, to the slab and to each other. A star marks what is adsorbed. Energies are electronic, with no zero-point energy unless they say so. PET-MAD ran with D3 dispersion. The slab is Ni42Si48, with its lowest 51 atoms held, in a cell of 1.16 nm² by 27.5 Å, with a dipole correction. Its k-mesh is 2×2 shifted for structures and 3×3 shifted for energies, which are extrapolated from a Gaussian smearing of 0.2 eV. Each energy had a search for lower electronic states. rev-vdW-DF2's also tested for a magnet, and the other methods have spin only where it found one. Each layer is the lowest that was found with every copy whole and touching the slab, and with no atom of the slab over about 1.8 Å from its site. It has to repeat with the cell, so an order that doesn't fit is missed. Copies may not come within bonding distance, of about 1.25 single bonds, except by metal, Si or B atoms, or as bare P. Nothing here tests a layer against breaking up, or against a compound of the film.", "known_errors": ["Against 9 binding energies of H, O and small molecules on Ru, Rh and Ir, derived from measurements, the mean absolute error was 0.33 eV (29% of the mean size) in rev-vdW-DF2, 0.49 (43%) in r²SCAN+rVV10, 0.33 (29%) in optB88-vdW and 0.29 (25%) in RPBE. In rev-vdW-DF2, all of them were too strong. RPBE's error is mostly that of NH₃ and two alkanes, which it binds too weakly or not at all. In rev-vdW-DF2, 7 differences between them of over 0.2 eV (0.61 on average) were 25% off, and 100% had the right sign. So rev-vdW-DF2 missed our pass mark (0.2 eV and 25%, with differences under 50% off and 85% right in sign). Trends between faces are barely tested. No measured case had a halogen, a precursor or a large ligand, or was on Mo or a compound.", "Against the 7 densest layers seen in vacuum on Ru and Rh, the mean absolute error was 0.10 of a layer (17% of the mean size) in rev-vdW-DF2, 0.14 (23%) in r²SCAN+rVV10, 0.10 (17%) in optB88-vdW and 0.08 (14%) in RPBE. Ours end where one more molecule binds by under 30 kT, partly at assumed temperatures, and Cl's and Br's were 56% and 31% too dense in rev-vdW-DF2, though slow sticking may limit the measured ones. Against 2 measured falls of binding with coverage on Ru, the mean absolute error was 0.18 eV (41% of the mean size) in rev-vdW-DF2, 0.15 (34%) in r²SCAN+rVV10, 0.18 (40%) in optB88-vdW and 0.07 (16%) in RPBE. So rev-vdW-DF2 met our pass mark (20% in the layers, and 0.2 eV and 50% in the falls). No measured case was of a large ligand, or on Mo or a compound.", "For 42 random fragments and faces, a search twice as long from another seed differed by 0.010 eV a copy on average over 216 counts (4% of their mean change with coverage), and 0.24 at worst, where no atom of the slab had moved by over 0.8 Å. Where one had, it was 0.037 eV a copy on average over 69 counts (11% of their mean change with coverage), and 0.23 at worst.", "In 54 random cases with no spin in the narrower cells, VASP's r²SCAN+rVV10 gave the changes in a copy's mean energy with coverage within 0.011 eV of this program's on average (2.4% of their mean size), and 0.05 eV at worst."], "search": "At each count the learned potential PET-MAD began 64 to 128 relaxations, of ordered and random arrangements and of changes to the lowest. Another learned potential also ranked the lowest, with short anneals. DFT relaxed up to 4 of each count, and a lower one may exist.", "reaction": "SiH4(g) + HCl(g) → SiCl* + 2.5 H2(g)", "how_to_read": "A further copy's energy is the mean for those added since the row before. Structures have z from the clean slab's highest atom. Only the last listed copy vibrates, with everything else still, and it needn't be a typical one.", "clean_face_in_rev-vdW-DF2": {"sides_Å": [[12.21, 0.0], [-3.64, 9.48]], "repeats_of_its_smallest_cell": 3, "work_function_eV": 4.92, "highest_atoms_Å": "Ni -0.80 9.46 -1.69; Ni 4.48 6.30 -1.69; Ni 9.76 3.14 -1.69; Ni 3.29 2.61 -1.37; Ni 4.93 8.94 -1.37; Ni -2.00 5.78 -1.37; Si 1.27 3.45 -0.60; Si 6.56 0.29 -0.60; Si 8.20 6.61 -0.60; Ni 5.72 2.53 -0.51; Ni 7.36 8.85 -0.51; Ni 0.44 5.69 -0.52; Si 0.93 0.04 -0.30; Si 2.57 6.36 -0.30; Si 7.86 3.20 -0.30; Si 4.21 4.40 -0.20; Si 9.50 1.24 -0.20; Si -1.07 7.57 -0.20; Ni 1.14 8.19 -0.25; Ni 6.43 5.03 -0.25; Ni -0.50 1.86 -0.25; Si 4.20 0.91 0.00; Si 5.84 7.23 0.00; Si -1.08 4.07 0.00"}, "layers": [{"copies": 1, "per_nm²": 0.9, "each_further_copy_eV": {"rev-vdW-DF2": -1.88, "r²SCAN+rVV10": -2.06, "optB88-vdW": -1.77, "RPBE": -1.41, "range": "0.65 eV, 37% of their mean size (0.29 eV without RPBE)", "signs": "agree"}, "in_rev-vdW-DF2": {"copies_by_their_bonds": {"Si to 2 Ni and 3 Si": 1}, "bonds_to_the_slab_Å": {"Si–Ni": "2.52 to 2.60", "Si–Si": "2.37 to 2.43"}, "mean_bader_charge_e": -0.08, "work_function_eV": 5.13, "largest_move_of_a_slab_atom_Å": 0.26, "the_last_copy's_wavenumbers_cm-1": "63 79 156 250 296 492", "structure_Å": "Si 2.00 1.75 0.66; Cl 1.95 2.62 2.57"}}, {"copies": 4, "per_nm²": 3.5, "each_further_copy_eV": {"rev-vdW-DF2": -1.54, "r²SCAN+rVV10": -1.68, "optB88-vdW": -1.46, "RPBE": -1.05, "range": "0.63 eV, 44% of their mean size (0.22 eV without RPBE)", "signs": "agree"}, "mean_of_all_copies_eV": {"rev-vdW-DF2": -1.63, "r²SCAN+rVV10": -1.78, "optB88-vdW": -1.53, "RPBE": -1.14}, "in_rev-vdW-DF2": {"copies_by_their_bonds": {"Si to 2 Ni and 3 Si": 2, "Si to 1 Ni and 3 Si": 2}, "bonds_to_the_slab_Å": {"Si–Ni": "2.43 to 2.73", "Si–Si": "2.32 to 2.43"}, "to_the_nearest_other_copy_Å": "3.91 to 3.96", "mean_bader_charge_e": -0.05, "work_function_eV": 5.28, "largest_move_of_a_slab_atom_Å": 0.4, "the_last_copy_is_bonded": "Si to 2 Ni and 3 Si", "the_last_copy's_wavenumbers_cm-1": "64 79 158 260 292 494", "structure_Å": "Si 9.00 5.05 0.79; Cl 8.76 5.94 2.67; Si 7.53 1.43 0.95; Cl 7.34 1.67 2.99; Si 4.40 5.91 1.34; Cl 4.38 5.65 3.40; Si 1.99 1.76 0.70; Cl 1.91 2.67 2.59"}}, {"copies": 6, "per_nm²": 5.2, "mean_of_all_copies_eV": {"rev-vdW-DF2": -1.42, "r²SCAN+rVV10": -1.51, "optB88-vdW": -1.36, "RPBE": -0.91}, "in_rev-vdW-DF2": {"copies_by_their_bonds": {"Si to 1 Ni and 3 Si": 3, "Si to 2 Si": 1, "Si to 2 Ni and 3 Si": 1, "Si to 1 Ni and 1 Si": 1}, "bonds_to_the_slab_Å": {"Si–Ni": "2.22 to 2.64", "Si–Si": "2.33 to 2.51"}, "to_the_nearest_other_copy_Å": "2.37 to 3.90", "contacts_of_bonding_length_between_copies": {"Si–Si": 1}, "mean_bader_charge_e": 0.01, "work_function_eV": 5.31, "largest_move_of_a_slab_atom_Å": 1.01, "the_last_copy_is_bonded": "Si to 1 Ni and 1 Si", "the_last_copy's_wavenumbers_cm-1": "69 86 151 182 369 514", "structure_Å": "Si 3.30 2.12 1.88; Cl 3.84 1.76 3.84; Si -3.07 8.22 0.96; Cl -3.28 8.05 3.00; Si 8.36 4.95 1.30; Cl 7.76 4.58 3.25; Si 7.91 1.12 0.65; Cl 7.73 0.69 2.66; Si 4.34 5.89 1.27; Cl 4.17 5.85 3.35; Si 0.95 2.13 1.59; Cl -0.01 1.97 3.43"}}, {"copies": 8, "per_nm²": 6.9, "mean_of_all_copies_eV": {"rev-vdW-DF2": -1.35, "r²SCAN+rVV10": -1.37, "optB88-vdW": -1.3, "RPBE": -0.77}, "in_rev-vdW-DF2": {"copies_by_their_bonds": {"Si to 1 Ni and 3 Si": 4, "Si to 1 Si": 2, "Si to 1 Ni and 1 Si": 1, "Si to 1 Ni and 2 Si": 1}, "bonds_to_the_slab_Å": {"Si–Ni": "2.28 to 2.83", "Si–Si": "2.37 to 2.93"}, "to_the_nearest_other_copy_Å": "2.41 to 3.16", "contacts_of_bonding_length_between_copies": {"Si–Si": 5}, "mean_bader_charge_e": 0.03, "work_function_eV": 5.63, "largest_move_of_a_slab_atom_Å": 0.57, "the_last_copy_is_bonded": "Si to 1 Ni and 3 Si", "the_last_copy's_wavenumbers_cm-1": "59 121 153 226 265 516", "structure_Å": "Si 2.65 1.96 2.07; Cl 3.21 1.17 3.91; Si 3.18 4.32 1.98; Cl 4.39 4.96 3.53; Si 0.26 2.61 1.90; Cl -0.85 2.19 3.61; Si -2.98 8.15 0.97; Cl -3.12 8.47 3.00; Si 0.86 4.95 1.79; Cl -0.01 6.04 3.35; Si 3.53 8.31 1.26; Cl 2.77 8.07 3.19; Si 7.52 1.29 1.15; Cl 7.09 2.05 3.04; Si 8.73 5.04 1.18; Cl 8.13 5.21 3.15"}}, {"copies": 10, "per_nm²": 8.6, "each_further_copy_eV": {"rev-vdW-DF2": -0.87, "r²SCAN+rVV10": -0.87, "optB88-vdW": -0.83, "RPBE": 0.11, "range": "0.98 eV, 146% of their mean size (0.04 eV without RPBE)", "signs": "differ, but only by RPBE's"}, "mean_of_all_copies_eV": {"rev-vdW-DF2": -1.25, "r²SCAN+rVV10": -1.27, "optB88-vdW": -1.21, "RPBE": -0.6}, "in_rev-vdW-DF2": {"copies_by_their_bonds": {"Si to 1 Si": 3, "Si to 1 Ni and 1 Si": 3, "Si to 1 Ni and 3 Si": 2, "Si to 2 Ni and 1 Si": 1, "Si to 2 Si": 1}, "bonds_to_the_slab_Å": {"Si–Ni": "2.24 to 2.59", "Si–Si": "2.31 to 2.92"}, "to_the_nearest_other_copy_Å": "2.35 to 3.26", "contacts_of_bonding_length_between_copies": {"Si–Si": 9}, "mean_bader_charge_e": 0.06, "work_function_eV": 5.8, "largest_move_of_a_slab_atom_Å": 0.5, "the_last_copy_is_bonded": "Si to 1 Ni and 3 Si", "the_last_copy's_wavenumbers_cm-1": "89 121 161 197 317 490", "structure_Å": "Si 1.76 1.98 1.01; Cl 0.70 2.48 2.74; Si 4.09 7.55 2.26; Cl 4.41 7.67 4.31; Si 7.85 5.68 1.70; Cl 7.11 6.10 3.59; Si 9.58 4.08 2.06; Cl 10.04 4.11 4.09; Si 2.16 8.98 1.99; Cl 1.19 9.20 3.84; Si 6.49 1.79 1.64; Cl 5.89 2.92 3.28; Si 1.07 6.42 1.52; Cl -0.21 6.32 3.13; Si 3.18 5.41 1.95; Cl 3.08 4.45 3.79; Si 8.83 1.87 1.81; Cl 9.70 0.74 3.32; Si -3.14 7.78 1.21; Cl -2.81 8.69 3.07"}}, {"copies": 11, "per_nm²": 9.5, "each_further_copy_eV": {"rev-vdW-DF2": 0.15, "r²SCAN+rVV10": 0.02, "optB88-vdW": 0.26, "RPBE": 1.33, "range": "1.31 eV, 298% of their mean size (0.24 eV without RPBE)", "signs": "too near zero to tell"}, "mean_of_all_copies_eV": {"rev-vdW-DF2": -1.13, "r²SCAN+rVV10": -1.15, "optB88-vdW": -1.07, "RPBE": -0.42}, "in_rev-vdW-DF2": {"copies_by_their_bonds": {"Si to 1 Ni and 1 Si": 3, "Si to 1 Si": 3, "Si to 2 Si": 2, "Si to 1 Ni and 2 Si": 1, "Si to 1 Ni and 3 Si": 1, "Si to 2 Ni and 1 Si": 1}, "bonds_to_the_slab_Å": {"Si–Ni": "2.27 to 2.41", "Si–Si": "2.30 to 2.85"}, "to_the_nearest_other_copy_Å": "2.31 to 2.45", "contacts_of_bonding_length_between_copies": {"Si–Si": 10}, "mean_bader_charge_e": 0.06, "work_function_eV": 5.51, "largest_move_of_a_slab_atom_Å": 0.4, "the_last_copy_is_bonded": "Si to 2 Si", "the_last_copy's_wavenumbers_cm-1": "101 132 191 217 381 540", "structure_Å": "Si 0.94 2.50 1.54; Cl 0.45 3.59 3.28; Si 2.59 0.99 2.20; Cl 2.71 1.10 4.26; Si 4.43 7.40 2.06; Cl 5.04 7.83 4.00; Si 7.97 5.23 1.31; Cl 6.64 5.37 2.90; Si 9.88 4.22 2.20; Cl 9.76 4.69 4.22; Si 2.59 8.83 1.77; Cl 1.89 9.20 3.70; Si 7.20 1.53 1.23; Cl 7.36 2.31 3.18; Si 1.16 6.42 1.52; Cl -0.12 6.73 3.16; Si 3.28 5.37 1.92; Cl 3.58 4.32 3.71; Si 10.43 1.97 1.92; Cl 10.63 0.90 3.65; Si -2.08 8.52 1.52; Cl -3.36 7.79 2.96"}}, {"copies": 12, "per_nm²": 10.4, "each_further_copy_eV": {"rev-vdW-DF2": 1.25, "r²SCAN+rVV10": 1.35, "optB88-vdW": 1.34, "RPBE": 2.22, "range": "0.97 eV, 63% of their mean size (0.10 eV without RPBE)", "signs": "agree"}, "mean_of_all_copies_eV": {"rev-vdW-DF2": -0.93, "r²SCAN+rVV10": -0.94, "optB88-vdW": -0.87, "RPBE": -0.2}, "in_rev-vdW-DF2": {"copies_by_their_bonds": {"Si to 1 Si": 4, "Si to 1 Ni and 3 Si": 2, "Si to 1 Ni and 2 Si": 2, "Si to 1 Ni and 1 Si": 2, "Si to 2 Ni and 1 Si": 1, "Si to 2 Ni and 2 Si": 1}, "bonds_to_the_slab_Å": {"Si–Ni": "2.27 to 2.63", "Si–Si": "2.32 to 2.93"}, "to_the_nearest_other_copy_Å": "2.31 to 2.44", "contacts_of_bonding_length_between_copies": {"Si–Si": 10}, "mean_bader_charge_e": 0.05, "work_function_eV": 5.56, "largest_move_of_a_slab_atom_Å": 0.69, "the_last_copy_is_bonded": "Si to 1 Si", "the_last_copy's_wavenumbers_cm-1": "120 134 157 262 372 485", "structure_Å": "Si 9.95 4.75 2.14; Cl 9.49 3.92 3.97; Si 2.24 4.65 1.24; Cl 2.87 5.45 3.04; Si 2.96 8.31 1.20; Cl 1.66 8.52 2.84; Si 1.22 2.48 1.66; Cl 0.53 3.18 3.50; Si 7.99 5.73 1.39; Cl 7.74 7.07 3.00; Si 3.10 1.14 2.16; Cl 3.90 1.85 3.92; Si 5.11 8.24 2.07; Cl 4.87 7.76 4.07; Si 10.50 0.28 1.61; Cl 10.85 0.83 3.56; Si 6.34 4.00 1.75; Cl 5.82 4.36 3.71; Si 7.50 2.07 1.19; Cl 7.51 1.31 3.15; Si -0.66 6.47 2.21; Cl -0.06 6.27 4.22; Si -1.71 8.63 2.39; Cl -2.24 8.89 4.40"}}, {"copies": 13, "per_nm²": 11.2, "mean_of_all_copies_eV": {"rev-vdW-DF2": -0.77, "r²SCAN+rVV10": -0.76, "optB88-vdW": -0.69, "RPBE": -0.01}, "in_rev-vdW-DF2": {"copies_by_their_bonds": {"Si to 1 Si": 4, "Si to 1 Ni and 2 Si": 3, "Si to 1 Ni and 3 Si": 2, "Si to 2 Ni and 2 Si": 1, "Si to 1 Ni": 1, "Si to 1 Ni and 1 Si": 1, "Si to 2 Ni and 3 Si": 1}, "bonds_to_the_slab_Å": {"Si–Ni": "2.25 to 2.67", "Si–Si": "2.32 to 2.92"}, "to_the_nearest_other_copy_Å": "2.20 to 2.63", "contacts_of_bonding_length_between_copies": {"Si–Si": 11, "Cl–Si": 3}, "mean_bader_charge_e": 0.06, "work_function_eV": 5.41, "largest_move_of_a_slab_atom_Å": 0.81, "the_last_copy_is_bonded": "Si to 1 Si", "the_last_copy's_wavenumbers_cm-1": "109 157 164 275 321 474", "structure_Å": "Si 7.56 2.10 0.78; Cl 6.98 2.72 2.84; Si 0.09 9.12 2.08; Cl 1.16 9.63 3.80; Si 2.20 4.77 1.13; Cl 2.76 6.08 2.73; Si 11.16 0.70 1.86; Cl 9.93 1.87 3.22; Si 5.52 4.38 2.17; Cl 5.67 5.24 4.07; Si 8.02 5.70 1.23; Cl 8.05 7.14 3.02; Si -0.86 6.12 1.88; Cl -0.23 6.85 3.74; Si 3.60 3.00 2.15; Cl 3.21 2.85 4.19; Si 1.44 0.30 2.38; Cl 1.14 0.05 4.46; Si 9.72 4.53 2.30; Cl 9.37 4.61 4.37; Si 0.92 2.45 1.66; Cl 0.25 3.64 3.31; Si 3.48 8.21 0.44; Cl 3.79 9.22 2.33; Si 6.25 8.32 2.57; Cl 5.72 8.44 4.60"}}], "denser_layers": "With 14 copies PET-MAD's relaxations left no such layer: a copy broke up (32 starts). DFT didn't try that count. So the last row is where the search ended, and a real layer may saturate before or after it.", "lower_structures": ["In rev-vdW-DF2, with 12 in the cell, a start in which a copy broke up ended 1.35 eV a cell lower, so that layer is at best metastable.", "In rev-vdW-DF2, with 13 in the cell, a start in which a copy broke up ended 1.11 eV a cell lower, so that layer is at best metastable."], "whether_the_methods_agree_on_further_copies": {"margin_eV": 0.05, "on_each_member's_sign": {"agree": 3, "disagree": 1, "too_close_to_tell": 1}, "on_each_pair's_order": {"agree": 10, "disagree": 0}}, "doubts": ["Some of these results are doubtful; see the notes after them."], "notes_on_the_results": {"doubts": ["With 6, 13 in the cell, atoms of the slab move by up to 1.0 Å, which the listed structures don't show. So those energies include a lifting of atoms or a rebuilding of the face, which wasn't searched for itself. They can lie several eV a cell above the lowest, so no further copy's energy is listed between such a row and the next."]}, "run_times": ["a search for a fragment's layers with the learned potential PET-MAD (122 atoms): 4,664 s on 16 vCPUs (AMD EPYC).", "anneals by molecular dynamics, and relaxations with a learned potential, and not DFT, 8 runs (92 to 116 atoms): 28 to 130 s each on one shared H100.", "relaxations with a learned potential, and not DFT, 8 runs (92 to 116 atoms): 1 to 2 s each on one shared H100.", "rev-vdW-DF2 relaxation of a slab in our DFT code, 33 runs (90 to 116 atoms): 40 to 300 s each on 16 vCPUs (AMD EPYC).", "rev-vdW-DF2 single point on a slab in our DFT code, with a search for lower electronic states, 10 runs (90 to 116 atoms): 25 to 502 s each on 16 vCPUs (AMD EPYC).", "r²SCAN+rVV10 single point on a slab in our DFT code, with a search for lower electronic states, 9 runs (90 to 116 atoms): 170 to 270 s each on 16 vCPUs (AMD EPYC).", "optB88-vdW single point on a slab in our DFT code, with a search for lower electronic states, 9 runs (90 to 116 atoms): 38 to 85 s each on 16 vCPUs (AMD EPYC).", "RPBE single point on a slab in our DFT code, with a search for lower electronic states, 9 runs (90 to 116 atoms): 40 to 86 s each on 16 vCPUs (AMD EPYC).", "rev-vdW-DF2 force constants of an adsorbate by finite differences in our DFT code, 8 runs (92 to 116 atoms): 185 to 289 s each on 16 vCPUs (AMD EPYC)."]}